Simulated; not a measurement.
{"formula": "C32H22F10N2O6", "space_group": "P-1", "property": "point defect", "of": {"defect": "Cl on F's site", "site": ["F", "2i", 0.2607, 0.7415, 0.5616]}, "method": {"name": "r²SCAN+rVV10 supercell at one k-point, searched from several starting structures in PBEsol, corrected for its size, and set against HSE06's band edges", "program": "VASP 6.6.1, with our DFT code for the band edges and the permittivity, and pydefect 0.10.1 for the correction"}, "notes": ["An electron that might trap itself beside it wasn't sought. Only the nearest neighbours are listed, so longer bonds may be left out. HSE06 often makes so wide a gap too narrow, by a few tenths of an eV or, in the widest, by over 2 eV, so levels may lie further from one edge or both than is given, and one just inside the true gap may be missed. The edges' error also passes into the formation energies of charged states, and of those with a shallow or localised carrier.", "The remaining notes are on the crystal's structure and ground state.", "In a crystal of molecules, the gap in r²SCAN+rVV10 was typically 35 to 45% narrower than by G₀W₀ in our tests."], "caution": "Some of these results are doubtful; see the notes after them.", "structure": {"cell": {"a": 6.754, "b": 8.223, "c": 13.273, "alpha": 91.39, "beta": 106.18, "gamma": 90.93}, "sites": [["C", "2i", 0.0173, 0.0225, 0.058], ["C", "2i", 0.1556, 0.247, 0.1858], ["C", "2i", 0.1639, 0.1621, 0.2767], ["C", "2i", 0.2057, 0.4133, 0.1925], ["C", "2i", 0.2201, 0.2439, 0.374], ["C", "2i", 0.2364, 0.1508, 0.4716], ["C", "2i", 0.2378, 0.4296, 0.8673], ["C", "2i", 0.2594, 0.4963, 0.2893], ["C", "2i", 0.2653, 0.4104, 0.3795], ["C", "2i", 0.2574, 0.5908, 0.71], ["C", "2i", 0.2859, 0.5798, 0.8182], ["C", "2i", 0.3129, 0.6747, 0.296], ["C", "2i", 0.2942, 0.7344, 0.6652], ["C", "2i", 0.3547, 0.7216, 0.8796], ["C", "2i", 0.3646, 0.8714, 0.7282], ["C", "2i", 0.3961, 0.8647, 0.8357], ["H", "2i", 0.1226, 0.2407, 0.0254], ["H", "2i", 0.1276, 0.0334, 0.272], ["H", "2i", 0.1474, 0.0365, 0.4544], ["H", "2i", 0.184, 0.2215, 0.5295], ["H", "2i", 0.1988, 0.4778, 0.1215], ["H", "2i", 0.1786, 0.207, 0.8428], ["H", "2i", 0.2481, 0.7323, 0.2212], ["H", "2i", 0.2567, 0.7367, 0.356], ["H", "2i", 0.3041, 0.4747, 0.4552], ["H", "2i", 0.3969, 0.1208, 0.5085], ["H", "2i", 0.48, 0.6947, 0.317], ["O", "2i", 0.0287, 0.0744, 0.8822], ["O", "2i", 0.207, 0.4294, 0.9535], ["O", "2i", 0.2301, 0.2968, 0.808], ["N", "2i", 0.1005, 0.1719, 0.085], ["F", "2i", 0.1888, 0.4654, 0.6436], ["F", "2i", 0.2607, 0.7415, 0.5616], ["F", "2i", 0.3851, 0.7245, 0.9829], ["F", "2i", 0.4016, 0.0092, 0.6864], ["F", "2i", 0.4688, 0.9965, 0.8954]], "relaxed_in": "r²SCAN+rVV10", "starting_structure": "a measured one from the Crystallography Open Database"}, "values": {"host_band_gap_eV": 3.54, "stable_charges": [0], "transition_levels": [], "formation_energy_with_fermi_level_at_valence_band_top_eV": {"0": -0.07}, "formation_energy_with_fermi_level_in_mid_gap_eV": -0.07, "growth_for_these_energies": {"chemical_potentials_from_elements_at_0_K_eV": {"Cl": -1.2, "F": -2.82}, "in_equilibrium_with": ["the phases into which the crystal would decompose, in its place", "elemental C", "Cl₂ gas at 1000 K and 1 bar", "solid CO₂ from the Materials Project", "solid NH₄(HF)₃F from the Materials Project", "solid NH₄HF₂ from the Materials Project", "solid (H₃O)F from the Materials Project"]}}, "ground_state": {"method": "r²SCAN+rVV10", "program": "our DFT code", "energy_above_hull_meV_per_atom": 299, "magnetic_order": "none"}, "notes_on_the_results": {"notes": ["Charges from +2 to −2 were calculated, in a supercell of 144 atoms whose images lie 10.6 Å apart. There, at one mean-value k-point, away from Γ, VASP relaxed 16 defect structures with PBEsol, and then, with r²SCAN+rVV10, the best at each charge that the defect held. A relaxation stops, often at its first step in the second functional, once it is predicted to gain under 4 meV more in the first or 8 meV in the second, and that gain is counted. One that runs out of steps may have up to 50 meV left. The size correction (after Kumagai and Oba) uses a static permittivity of 2.4 to 3.6 by axis. Of three sites it is on the one that is lowest at a charge of 0, by 0.11 and 0.12 eV in PBEsol. Its other charges were started only there, and on another site its levels may differ. Of the five sites that F has, only three were calculated.", "Aligned by the mean electrostatic potential, HSE06's valence-band top lies 0.36 eV below r²SCAN+rVV10's, and its conduction-band bottom 0.38 eV above r²SCAN+rVV10's, whose gap is 2.79 eV with the supercell's settings. Unless it is said below, a deep level stays put while those edges move, so its depth changes by that edge's shift.", "The defect is neutral at every Fermi level, with no level in the gap.", "At a charge of 0, it has 1 C at 1.69 Å, where F had 1 C at 1.33 Å, and lies 0.3 Å off the site.", "By these energies the crystal can't form from F₂, H₂, N₂ and O₂ at 1000 K and 1 bar (−1.09 eV for F, −0.71 eV for H, −1.03 eV for N and −1.10 eV for O), so, of the growths that its competing phases allow, the one that needs the least of those gases is taken, whether or not it is the best. These energies put the crystal 299 meV per atom above its competing phases of other formulas, so it is taken as level with them, which narrows the chemical potentials' range or fixes them.", "No growth is in equilibrium with so unstable a crystal. Its own atoms' chemical potentials are on average 0.30 eV higher than those that are used, and one element's may be many times that, which would shift the formation energies, but not the levels. The supercell's shape and volume were held, and the strain around this Cl reaches its images, so the formation energies may be too high or too low. When neutral it costs about nothing, so it mixes freely with the host.", "The remaining notes are on the crystal's structure and ground state.", "Its volume ends 6% smaller than in the measured structure from which it began. The calculation leaves out thermal and zero-point expansion."], "on_the_method": {"known_error": "This sort of defect wasn't checked systematically, but donors' levels deeper than 0.1 eV were 0.4 eV from measured ones on average, and anion vacancies' 0.6 eV; formation energies were 0.5 eV off for Schottky and Frenkel pairs, nearly all in halides, and a like calculation of neutral oxygen vacancies was 0.8 eV off."}}, "run_times": {"this_property": ["Our DFT code, r²SCAN single point, 2 runs (72 atoms): 9 s (18 k-points) and 39 s (72 k-points) on 16 vCPUs (Intel Xeon).", "Our DFT code, r²SCAN single point with band energies, 4 runs (72 atoms): from 25 s (18 k-points, bands at 45 k-points) to 77 s (18 k-points, bands at 95 k-points) on 16 vCPUs (Intel Xeon), summing to 3.1 min.", "Our DFT code, HSE06 single point with band energies (72 atoms, 12 k-points, bands at 2 k-points): 4.4 min on 32 vCPUs (Intel Xeon).", "Our DFT code, r²SCAN DFPT Γ-point phonons, permittivity and Born charges with their ground state (72 atoms, 24 k-points, further k-points of its own for the field's response): 5.8 min on 16 vCPUs (Intel Xeon).", "pydefect, finite-size charge corrections, 11 runs: 2 to 3 s each on 4 vCPUs (AMD EPYC), summing to 23 s.", "Its runs, timed or not, include those on the perfect crystal, and any on an element, but not those behind its hull of competing phases."]}}